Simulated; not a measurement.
{"formula": "AgSbF6", "space_group": "Ia-3", "property": "point defect", "of": {"defect": "interstitial H"}, "method": {"name": "DD-RSH-CAM supercell at one k-point, with the atoms held where r²SCAN left them after a search in PBEsol, and corrected for its size", "program": "Our DFT code for the hybrid's energies, with VASP 6.6.1 for the search and the defect's orbitals, our DFT code for the band gap and the permittivities, and pydefect 0.10.1 for the correction", "known_error": "This sort of defect wasn't checked systematically, but donors' levels deeper than 0.1 eV were 0.4 eV from measured ones on average, and anion vacancies' 0.2 eV. Those checks against measurement, and any on this hybrid's levels in the notes, took its energies from VASP, and weren't repeated with our DFT code's, which are used here."}, "notes": ["Only its likeliest places were calculated, so a lower one may have been missed. Only the nearest neighbours are listed, so longer bonds may be left out.", "In our tests on seven alkali halides, DD-RSH-CAM's gap was within 0.45 eV of the measured one in five, and 0.8 and 1.3 eV too wide in the two fluorides. So this gap may be too wide, and levels may lie nearer one edge or both than is given.", "The remaining notes are on the crystal's structure and ground state.", "r²SCAN puts Cu's and Ag's filled d levels too high, so such a compound's gap is typically 1 to 2 eV too narrow, and can close.", "With spin–orbit coupling a gap in r²SCAN is usually too narrow, so it needn't be nearer the real one than the gap without."], "caution": "Some of these results are doubtful; see the notes after them.", "values": {"host_band_gap_eV": 7.34, "stable_charges": [1, -1], "transition_levels": [{"charges": "+1/-1", "above_valence_band_eV": 5.4, "below_conduction_band_eV": 1.94}]}, "structure": {"cell": {"a": 9.72}, "sites": [["Ag", "8a", 0, 0, 0], ["Sb", "8b", 0.25, 0.25, 0.25], ["F", "48e", 0.1039, 0.1361, 0.3118]], "relaxed_in": "r²SCAN", "starting_structure": "a measured one from the Crystallography Open Database"}, "ground_state": {"method": "r²SCAN", "program": "our DFT code", "energy_above_hull_meV_per_atom": 0, "magnetic_order": "none"}, "notes_on_the_results": {"notes": ["Charges from +1 to −1 were calculated, in a supercell of 64 atoms whose images lie 9.7 Å apart. There, at one mean-value k-point, away from Γ, VASP relaxed eleven defect structures with PBEsol, and then, with r²SCAN, the best at each charge that the defect held. A relaxation stops, often at its first step in the second functional, once it is predicted to gain under 4 meV more in the first or 8 meV in the second, and that gain is counted. One that runs out of steps may have up to 50 meV left. The size correction (after Kumagai and Oba) uses a static permittivity taken as 10.2. In our DFT code's perturbation theory with r²SCAN a polar vibration is too near zero in frequency to fix the permittivity, and that vibration is taken as real and very soft.", "VASP then ran DD-RSH-CAM on five of the defect's structures and on the perfect cell, with the atoms held. Those are the states that were stable in r²SCAN or might become so, and the hybrid hasn't tested any other charge. The valence-band top is the perfect cell's highest level, moved by r²SCAN's step from its k-point to the true top, and the gap of 7.3 eV is DD-RSH-CAM's by our DFT code. These values leave out spin–orbit coupling, which narrows the ground state's gap by 0.15 eV. DD-RSH-CAM's share of exact exchange falls from 100% at short range to 41% at long range, which is the inverse of the crystal's electronic permittivity, and is half way between at 0.3 Å. Our DFT code then ran each of VASP's DD-RSH-CAM supercells again, with its own PAW files, starting from VASP's spins, and sought no other spin. The hybrid's energies and forces, the potentials for its size corrections and the perfect cell's levels are all our DFT code's. VASP's runs give only the shapes and heights of the defect's orbitals, which decide whether a state counts, and the atoms' shares of the spin.", "As the Fermi level rises through the gap, the defect's charge goes from +1 to −1. (+1/−1) lies 5.40 eV above the valence-band top and 1.94 eV below the conduction-band bottom. It takes more than one electron at once (negative U), and there the charge 0 lies 0.19 eV higher.", "Counting from the valence-band top, the study from r²SCAN's energies, in HSE06's gap of 3.7 eV, has (+1/0) at 2.31 eV; (0/−1) unsettled at 2.82 eV. That puts (+1/0) 1.42 eV below HSE06's conduction-band bottom. That study's energy at a charge of 0 isn't plain r²SCAN's, whose self-interaction tends to spread a carrier. The trapped electron's energy is taken from its orbital, as calculated in the same structure without that carrier. Not all of that study's levels are settled. That study's figures are by VASP.", "At a charge of +1, it has 2 F at 1.17 Å. At a charge of −1, it has 1 F at 0.97 Å, and one F atom has moved 1.0 Å towards it.", "At a charge of 0, DD-RSH-CAM leaves a force of 1.8 eV/Å, net of any in the perfect cell, on an atom of a localised state that misses being stable by 0.19 eV, so that state might gain up to some tenths of an eV by relaxing. With self-interaction taken out, the study in r²SCAN traps an electron 1.42 eV from the conduction-band bottom, at a charge of 0. Methods can differ by half an eV or more on such a carrier, even on one structure.", "At a charge of −1 at least one starting structure didn't settle, or rearranged the whole cell, and is left out. In r²SCAN the lowest state at a charge of −1 came from the proton's own structure, and lies 0.55 eV below the best from the other starting structures.", "The remaining notes are on the crystal's structure and ground state.", "Learned potentials relaxed some other structures of this formula and put them higher, and DFT didn't calculate them, so one may still be lower.", "The ground state's band edges weren't searched for again with spin–orbit coupling, so its gap with that may be too wide."]}, "run_times": {"this_property": ["Our DFT code, r²SCAN DFPT permittivity and Born charges with their ground state (32 atoms, 32 k-points, further k-points of its own for the field's response): 36 s on 16 vCPUs (AMD EPYC).", "Our DFT code, RPA@r²SCAN dielectric matrix at one q-point with its ground state (32 atoms, 1 k-point, 1,915 empty bands, 150 eV screening cutoff): 79 s on 16 vCPUs (Intel Xeon).", "Our DFT code, DD-RSH-CAM single point (32 atoms, 3×3×3 k-mesh): 65 s on 16 vCPUs (Intel Xeon).", "Our DFT code, r²SCAN single point (32 atoms, 5×5×5 k-mesh): 13 s on 16 vCPUs (Intel Xeon).", "Our DFT code, HSE06 single point (32 atoms, 3×3×3 k-mesh): 46 s on 16 vCPUs (Intel Xeon).", "Our DFT code, r²SCAN single point with band energies (32 atoms, 4×4×4 k-mesh, bands at 4 k-points): 21 s on 4 vCPUs (Intel Xeon).", "Our DFT code, r²SCAN DFPT Γ-point phonons, permittivity and Born charges with their ground state (32 atoms, 32 k-points, further k-points of its own for the field's response): 2.2 min on 16 vCPUs (AMD EPYC).", "pydefect, finite-size charge corrections, 26 runs: 1 to 4 s each on 4 vCPUs, summing to 61 s.", "Our DFT code, DD-RSH-CAM single point of a supercell, 6 runs (1 k-point): from 2.9 min (64 atoms) to 23 min (65 atoms, spin-polarised) on 4 vCPUs (Intel Xeon), summing to 55 min.", "Its runs, timed or not, include those on the perfect crystal, and the semilocal search for the defect's structures."]}}